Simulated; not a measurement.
{"formula": "Gd3S4", "space_group": "I-43d", "property": "altermagnetism and spin splitting", "method": {"name": "r²SCAN", "program": "dft", "known_error": "Its classing of a given order agreed with a second analysis for all 137 antiferromagnets in our tests, so it is as sure as the calculated order and structure."}, "notes": ["These values belong to the calculated collinear order, which may well not be the real one, and another order would have others.", "The remaining notes are on the crystal's structure and ground state.", "A real form can lie above another if it is made at high pressure or temperature. DFT can also misrank two forms, as r²SCAN puts rutile above anatase, and hcp Co above bcc.", "r²SCAN can choose the wrong magnetic order in a metal."], "caution": "Some of these results are doubtful; see the notes after them.", "structure": {"cell": {"a": 8.402}, "sites": [["Gd", "12a", 0.375, 0, 0.25], ["S", "16c", 0.0717, 0.0717, 0.0717]], "relaxed_in": "r²SCAN", "starting_structure": "a calculated one from the Materials Project"}, "values": {"is_altermagnet": false, "largest_spin_moment_within_a_sphere_μB": 6.98, "best_other_order_less_best_altermagnet_meV_per_magnetic_atom": -1.9}, "ground_state": {"method": "r²SCAN", "program": "dft", "energy_above_hull_meV_per_atom": 55, "magnetic_order": "antiferromagnetic", "kind_of_order_is_decided_in_this_method": false}, "notes_on_the_results": {"notes": ["In the calculated order, spins are opposed in 2/3 of the Gd–Gd pairs at 3.93 Å and in half at 4.70 Å. The real crystal's pattern can be another.", "It isn't an altermagnet, since a translation takes one spin's atoms to the other's, which makes the two spins' bands the same at every k-point. Of the orders that were searched, the best altermagnet lies within 4 meV per Gd of it, which is too close to rank. That compares the best order of each sort on the structure and k-points of the search's rougher runs, and so leaves out what each gains by relaxing.", "The remaining notes are on the crystal's structure and ground state.", "Another structure of this formula, one built by analogy with a form of Lu₃S₄, in space group I4/mmm, lies 13 meV per atom below the crystal.", "The magnetic order is undecided, since the lowest states are too close to rank with confidence."]}}